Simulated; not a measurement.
{"formula": "Pr5Ru3Al2", "space_group": "I2_13", "property": "Mössbauer parameters", "of": {"nucleus": "99Ru"}, "method": {"name": "r²SCAN", "program": "our DFT code", "known_error": "In our tests its isomer shifts missed 11 measured ones by 0.06 mm/s on average, of a range of 1.9."}, "notes": ["The parameters are for atoms at rest. Velocities are for the γ ray of 89.4 keV. The coupling is eQVzz, for the excited level's tabulated quadrupole moment Q of +231 mb (Stone, IAEA, INDC(NDS)-0833, 2021).", "The isomer shift is against Ru metal, from the density at the nucleus by a straight line that is fitted to the measured shifts of 11 sites. Four of those are complex ions, which we calculated in salts of our own choice. We haven't compared this nucleus's calculated couplings with measured ones. Any hyperfine field from the 4f moments of Pr is left out.", "Where the asymmetry is near 1, the signs and Vzz's axis say little.", "The remaining notes are on the crystal's structure and ground state.", "Pr is calculated as trivalent, with its 4f electrons held in the core, so their moment and levels are left out. Its PAW file is pslibrary's, regenerated with an added f projector that was set by agreement with VASP."], "structure": {"cell": {"a": 9.919}, "sites": [["Pr", "8a", 0.1065, 0.1065, 0.1065], ["Pr", "12b", 0.4343, 0, 0.25], ["Ru", "12b", 0.8658, 0, 0.25], ["Al", "8a", 0.2943, 0.2943, 0.2943]], "relaxed_in": "r²SCAN", "starting_structure": "a calculated one from the Materials Project"}, "values": {"sites": {"Ru": {"isomer_shift_mm_per_s": 0.02, "quadrupole_coupling_mm_per_s": -1.11, "Vzz_1e21_V_per_m2": -14.4, "asymmetry": 0.9, "Vzz_axis": "at 37° to its shortest bond (to Al)"}}}, "ground_state": {"method": "r²SCAN", "program": "our DFT code", "energy_above_hull_meV_per_atom": 3, "magnetic_order_without_4f_moments": "none"}, "notes_on_the_results": {"notes": ["By Löwdin's projections, Ru's d orbitals hold 7.59 electrons, and dxy + dx²−y² − (dxz + dyz)/2 − dz² is +0.06, with z along the axis of Vzz. These counts move charge from anions to cations, so they compare only between sites with like neighbours, and to about 0.03 electron. A positive imbalance makes Vzz more positive, but uneven p orbitals, which aren't counted, often outweigh it."]}, "run_times": {"this_property": ["Our DFT code, r²SCAN single point with electric field gradients, 2 runs (20 atoms): 15 s (6×6×6 k-mesh) and 23 s (8×8×8 k-mesh) on 16 vCPUs (AMD EPYC).", "Our DFT code, r²SCAN single point (20 atoms, 6×6×6 k-mesh): 27 s on 16 vCPUs (AMD EPYC).", "Together these used 17 vCPU-minutes."]}}